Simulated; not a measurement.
{"formula": "Cs3TiOF5", "space_group": "I4mm", "property": "spin–orbit splittings at the band edges", "method": {"name": "r²SCAN with spin–orbit coupling", "program": "dft", "known_error": "In our tests on 11 semiconductors with no atom heavier than tellurium, r²SCAN's split-off energies were typically 5% under the measured ones (in Carrier and Wei, arXiv:cond-mat/0403409), while its gaps are usually too narrow, and its spin splittings have had only one test against measurement (Sakano et al., arXiv:1205.3005)."}, "notes": ["The bands, and so the gap, were made self-consistent with spin–orbit coupling, with no atom moved.", "Coordinates of k are in the reciprocal axes of the conventional cell.", "The remaining notes are on the crystal's structure and ground state.", "In a wide-gap oxide of Ti, V, Nb, Ta, Mo or W, the gap in r²SCAN is typically 0 to 15% below the measured edge of absorption, by our tests."], "values": {"r²SCAN_gap_without_the_coupling_eV": 4.62, "r²SCAN_gap_with_the_coupling_eV": 4.61, "valence_top_at": "near k = (0.72, 0.25, 0)", "conduction_bottom_at": "zone-boundary point k = (0, 0, 1)", "valence_spin_splitting_meV": 17, "conduction_spin_splitting_meV": 0, "conduction_spin_splitting_coefficient_α_eV_Å": "under 0.05"}, "structure": {"cell": {"a": 6.687, "c": 9.525}, "sites": [["Cs", "2a", 0, 0, 0], ["Cs", "4b", 0, 0.5, 0.2444], ["Ti", "2a", 0, 0, 0.4866], ["O", "2a", 0, 0, 0.3078], ["F", "2a", 0, 0, 0.7076], ["F", "8c", 0.2033, 0.2033, 0.511]], "relaxed_in": "r²SCAN", "starting_structure": "a guess, made by putting other elements into another crystal's structure, and relaxing or resizing it with learned potentials"}, "ground_state": {"method": "r²SCAN", "program": "dft", "energy_above_hull_meV_per_atom": 0, "magnetic_order": "none"}, "notes_on_the_results": {"notes": ["Without the coupling, neither edge is a threefold level that lies clear of the other bands, so no split-off energy is given.", "Spins at the valence edge: the band's two branches lie 17 meV apart. The edge is a valley away from the k-points at which time reversal makes them meet, so it has no linear coefficient. Of such points the band comes nearest to the edge at the zone-boundary point k = (0.5, 0.5, 0), 25 meV lower, near which its branches part by 2αk, with α of 0.06 eV Å along [1 −1 0], under 0.05 along [1 1 0], and next to nothing at right angles to both.", "Spins at the conduction edge: the band's two branches lie within 1 meV of each other. Near the zone-boundary point k = (0, 0, 1) they have no splitting that is linear in k, or one with a coefficient under 0.05 eV Å."]}, "run_times": {"this_property": ["r²SCAN+SOC single point with band energies (10 atoms, 75 k-points, with a search for the band edges over many further k-points): 18 min on 16 vCPUs (Intel Xeon)."]}}